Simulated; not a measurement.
{"formula": "Ca6Ag5Sn", "space_group": "Immm", "property": "Bader charges", "method": {"name": "r²SCAN, with Bader's analysis of the density", "program": "our DFT code", "known_error": "In our tests on over 100 crystals, our DFT code's and VASP's mean charges of an element differed by 0.01 e in the median, and by about 0.3 e at most, in perchlorates, where our DFT code's match a calculation with all the electrons."}, "notes": ["Sites are numbered by element in the order of the structure's list, and are given only where an element's atoms differ by 0.05 e or more.", "A Bader charge is not an oxidation state: in a salt it's usually smaller, and in an alloy it also counts how the atoms share the space.", "Our own script averages the atoms' charges, and gives any maximum of the density on a bond between two like atoms of a non-metal or metalloid to those atoms.", "Electrons between the atoms, as in an electride, count as an atom's unless the density has a maximum there.", "The values leave out spin–orbit coupling."], "structure": {"cell": {"a": 5.163, "b": 7.589, "c": 15.659}, "sites": [["Ca", "4g", 0, 0.2456, 0], ["Ca", "8l", 0, 0.2512, 0.3328], ["Ag", "2b", 0, 0.5, 0.5], ["Ag", "4i", 0, 0, 0.1662], ["Ag", "4j", 0.5, 0, 0.3332], ["Sn", "2c", 0.5, 0.5, 0]], "relaxed_in": "r²SCAN", "starting_structure": "a calculated one from the Alexandria database"}, "values": {"mean_charges_e": {"Ca": 1.34, "Ag": -1.26, "Sn": -1.75}, "charges_of_unlike_sites_e": {"Ag1": -1.22, "Ag2": -1.32, "Ag3": -1.22}, "mean_basin_volumes_Å3": {"Ca": 15.1, "Ag": 34.7, "Sn": 42.4}}, "ground_state": {"method": "r²SCAN", "program": "our DFT code", "energy_above_hull_meV_per_atom": 44, "magnetic_order": "none"}, "notes_on_the_results": {"notes": ["The remaining notes are on the crystal's structure and ground state.", "The crystal's relaxation began in space group C2/m with 12 atoms in the primitive cell, and ended within 0.03 Å of the higher symmetry of space group Immm."]}, "run_times": {"this_property": ["Our DFT code, r²SCAN single point with Bader charges (12 atoms, 320 k-points): 22 s on 16 vCPUs (AMD EPYC)."]}}